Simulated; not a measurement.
{"formula": "MgAl4O7", "space_group": "C2/c", "property": "shifts of the vibrations at Γ with pressure", "method": {"name": "harmonic modes at Γ, from force constants by perturbation theory in r²SCAN, in cells with 2% less and more volume, with the shape and atoms relaxed", "program": "The DFT code, with our own scripts for the modes and their slopes", "known_error": "In our tests on 14 insulators without moments, half of 62 measured slopes, all under 10 cm⁻¹ per GPa, were met within 0.4, and nine in ten within 1.1."}, "notes": ["A Grüneisen parameter is −d ln ν/d ln V, and a slope is that times the frequency over the bulk modulus, both at zero pressure and 0 K.", "Under 50 cm⁻¹ neither a Grüneisen parameter nor a slope counts as a value, since a small error in the forces can change them much.", "In our tests, two codes' Grüneisen parameters differed by up to 0.15 for lines above 170 cm⁻¹, and mostly by up to 0.4 for those from 90 to 150, and none under 90 was compared. For a line near 90 cm⁻¹ that pressure softens fast, they were −5.9 and −4.4.", "Polar modes are taken at their transverse frequencies.", "The cell's angles change too, so the axes' changes needn't add up to the volume's.", "Wavevectors q are in the reciprocal axes of the conventional cell.", "The remaining notes are on the crystal's structure and ground state.", "The gap in r²SCAN is typically 20 to 30% too narrow, by our tests."], "caution": "Some of these results are doubtful; see the notes after them.", "structure": {"cell": {"a": 12.331, "b": 8.648, "c": 5.273, "beta": 105.94}, "sites": [["Mg", "4e", 0, 0.2132, 0.25], ["Al", "8f", 0.1203, 0.4377, 0.7106], ["Al", "8f", 0.1509, 0.0832, 0.8284], ["O", "4e", 0, 0.4599, 0.25], ["O", "8f", 0.1067, 0.2442, 0.6259], ["O", "8f", 0.1078, 0.0786, 0.12], ["O", "8f", 0.1988, 0.4428, 0.0522]], "relaxed_in": "r²SCAN", "starting_structure": "a guess, made by putting other elements into another crystal's structure, and relaxing or resizing it with learned potentials"}, "values": {"highest_mode_slope_cm-1_per_GPa": 5.9, "highest_mode_gruneisen_parameter": 0.89, "least_gruneisen_parameter_of_modes_from_50_cm-1": -1.5, "modes": [{"frequency_cm-1": 37, "symmetry": "Bu", "allowed_in": "infrared", "gruneisen_parameter": null, "slope_cm-1_per_GPa": null, "kinetic_energy_and_motion": "O 77%, Al 23%"}, {"frequency_cm-1": 138, "symmetry": "Bg", "allowed_in": "Raman", "gruneisen_parameter": -1.5, "slope_cm-1_per_GPa": -1.4, "kinetic_energy_and_motion": "O 67%, Al 20%"}, {"frequency_cm-1": 143, "symmetry": "Ag", "allowed_in": "Raman", "gruneisen_parameter": -0.1, "slope_cm-1_per_GPa": -0.1, "kinetic_energy_and_motion": "Al 61%, O 34%"}, {"frequency_cm-1": 155, "symmetry": "Bg", "allowed_in": "Raman", "gruneisen_parameter": -1.3, "slope_cm-1_per_GPa": -1.4, "kinetic_energy_and_motion": "Al 54%, O 44%"}, {"frequency_cm-1": 169, "symmetry": "Bu", "allowed_in": "infrared", "gruneisen_parameter": -1.5, "slope_cm-1_per_GPa": -1.8, "kinetic_energy_and_motion": "O 82%, Al 15%"}, {"frequency_cm-1": 172, "symmetry": "Ag", "allowed_in": "Raman", "gruneisen_parameter": 0.38, "slope_cm-1_per_GPa": 0.5, "kinetic_energy_and_motion": "O 49%, Al 43%"}, {"frequency_cm-1": 187, "symmetry": "Bg", "allowed_in": "Raman", "gruneisen_parameter": -0.61, "slope_cm-1_per_GPa": -0.8, "kinetic_energy_and_motion": "O 61%, Al 23%, Mg 15%"}, {"frequency_cm-1": 196, "symmetry": "Ag", "allowed_in": "Raman", "gruneisen_parameter": -0.2, "slope_cm-1_per_GPa": -0.3, "kinetic_energy_and_motion": "O 59%, Al 33%"}, {"frequency_cm-1": 202, "symmetry": "Au", "allowed_in": "infrared", "gruneisen_parameter": -0.42, "slope_cm-1_per_GPa": -0.6, "kinetic_energy_and_motion": "O 72%, Al 26%"}, {"frequency_cm-1": 217, "symmetry": "Bg", "allowed_in": "Raman", "gruneisen_parameter": -0.23, "slope_cm-1_per_GPa": -0.4, "kinetic_energy_and_motion": "Al 47%, O 42%"}, {"frequency_cm-1": 240, "symmetry": "Bu", "allowed_in": "infrared", "gruneisen_parameter": -0.25, "slope_cm-1_per_GPa": -0.4, "kinetic_energy_and_motion": "Al 48%, O 41%"}, {"frequency_cm-1": 247, "symmetry": "Ag", "allowed_in": "Raman", "gruneisen_parameter": 0.21, "slope_cm-1_per_GPa": 0.4, "kinetic_energy_and_motion": "Al 54%, O 43%"}, {"frequency_cm-1": 252, "symmetry": "Au", "allowed_in": "infrared", "gruneisen_parameter": -0.16, "slope_cm-1_per_GPa": -0.3, "kinetic_energy_and_motion": "O 83%, Al 17%"}, {"frequency_cm-1": 275, "symmetry": "Bu", "allowed_in": "infrared", "gruneisen_parameter": 0.34, "slope_cm-1_per_GPa": 0.7, "kinetic_energy_and_motion": "O 42%, Al 38%, Mg 20%"}, {"frequency_cm-1": 275, "symmetry": "Ag", "allowed_in": "Raman", "gruneisen_parameter": 0.26, "slope_cm-1_per_GPa": 0.5, "kinetic_energy_and_motion": "O 69%, Mg 16%"}, {"frequency_cm-1": 279, "symmetry": "Bu", "allowed_in": "infrared", "gruneisen_parameter": -0.37, "slope_cm-1_per_GPa": -0.7, "kinetic_energy_and_motion": "O 76%, Al 22%"}, {"frequency_cm-1": 282, "symmetry": "Bg", "allowed_in": "Raman", "gruneisen_parameter": 0.71, "slope_cm-1_per_GPa": 1.4, "kinetic_energy_and_motion": "Mg 59%, O 25%, Al 17%"}, {"frequency_cm-1": 287, "symmetry": "Bg", "allowed_in": "Raman", "gruneisen_parameter": 0.42, "slope_cm-1_per_GPa": 0.9, "kinetic_energy_and_motion": "O 56%, Mg 26%, Al 18%"}, {"frequency_cm-1": 290, "symmetry": "Au", "allowed_in": "infrared", "gruneisen_parameter": 0.68, "slope_cm-1_per_GPa": 1.4, "kinetic_energy_and_motion": "O 44%, Mg 41%, Al 16%"}, {"frequency_cm-1": 309, "symmetry": "Ag", "allowed_in": "Raman", "gruneisen_parameter": 0.84, "slope_cm-1_per_GPa": 1.9, "kinetic_energy_and_motion": "O 70%, Al 20%"}, {"frequency_cm-1": 314, "symmetry": "Au", "allowed_in": "infrared", "gruneisen_parameter": -0.04, "slope_cm-1_per_GPa": -0.1, "kinetic_energy_and_motion": "O 71%, Al 25%"}, {"frequency_cm-1": 319, "symmetry": "Bu", "allowed_in": "infrared", "gruneisen_parameter": 0.79, "slope_cm-1_per_GPa": 1.8, "kinetic_energy_and_motion": "Mg 49%, O 32%, Al 19%"}, {"frequency_cm-1": 325, "symmetry": "Bg", "allowed_in": "Raman", "gruneisen_parameter": 0.94, "slope_cm-1_per_GPa": 2.2, "kinetic_energy_and_motion": "Al 39%, O 34%, Mg 27%"}, {"frequency_cm-1": 343, "symmetry": "Au", "allowed_in": "infrared", "gruneisen_parameter": 0.45, "slope_cm-1_per_GPa": 1.1, "kinetic_energy_and_motion": "Al 61%, O 26%"}, {"frequency_cm-1": 345, "symmetry": "Bu", "allowed_in": "infrared", "gruneisen_parameter": 0.83, "slope_cm-1_per_GPa": 2.0, "kinetic_energy_and_motion": "O 53%, Mg 29%, Al 19%"}, {"frequency_cm-1": 361, "symmetry": "Bu", "allowed_in": "infrared", "gruneisen_parameter": 0.98, "slope_cm-1_per_GPa": 2.5, "kinetic_energy_and_motion": "Mg 40%, O 38%, Al 22%"}, {"frequency_cm-1": 364, "symmetry": "Bg", "allowed_in": "Raman", "gruneisen_parameter": 0.17, "slope_cm-1_per_GPa": 0.4, "kinetic_energy_and_motion": "O 74%, Al 24%"}, {"frequency_cm-1": 366, "symmetry": "Ag", "allowed_in": "Raman", "gruneisen_parameter": 1.37, "slope_cm-1_per_GPa": 3.6, "kinetic_energy_and_motion": "O 58%, Al 29%"}, {"frequency_cm-1": 376, "symmetry": "Au", "allowed_in": "infrared", "gruneisen_parameter": 0.68, "slope_cm-1_per_GPa": 1.8, "kinetic_energy_and_motion": "O 51%, Al 38%"}, {"frequency_cm-1": 401, "symmetry": "Ag", "allowed_in": "Raman", "gruneisen_parameter": 0.91, "slope_cm-1_per_GPa": 2.6, "kinetic_energy_and_motion": "O 63%, Al 22%, Mg 15%"}, {"frequency_cm-1": 411, "symmetry": "Au", "allowed_in": "infrared", "gruneisen_parameter": 1.37, "slope_cm-1_per_GPa": 4.0, "kinetic_energy_and_motion": "O 53%, Al 29%, Mg 18%"}, {"frequency_cm-1": 441, "symmetry": "Bg", "allowed_in": "Raman", "gruneisen_parameter": 1.07, "slope_cm-1_per_GPa": 3.4, "kinetic_energy_and_motion": "O 52%, Al 44%"}, {"frequency_cm-1": 455, "symmetry": "Bu", "allowed_in": "infrared", "gruneisen_parameter": 1.66, "slope_cm-1_per_GPa": 5.4, "kinetic_energy_and_motion": "O 48%, Al 35%, Mg 16%"}, {"frequency_cm-1": 457, "symmetry": "Ag", "allowed_in": "Raman", "gruneisen_parameter": 0.74, "slope_cm-1_per_GPa": 2.4, "kinetic_energy_and_motion": "O 51%, Al 31%, Mg 18%"}, {"frequency_cm-1": 458, "symmetry": "Au", "allowed_in": "infrared", "gruneisen_parameter": 0.84, "slope_cm-1_per_GPa": 2.7, "kinetic_energy_and_motion": "Al 56%, O 42%"}, {"frequency_cm-1": 466, "symmetry": "Bu", "allowed_in": "infrared", "gruneisen_parameter": 0.88, "slope_cm-1_per_GPa": 2.9, "kinetic_energy_and_motion": "Al 67%, O 28%"}, {"frequency_cm-1": 471, "symmetry": "Bg", "allowed_in": "Raman", "gruneisen_parameter": 1.18, "slope_cm-1_per_GPa": 4.0, "kinetic_energy_and_motion": "O 47%, Al 32%, Mg 21%"}, {"frequency_cm-1": 482, "symmetry": "Bg", "allowed_in": "Raman", "gruneisen_parameter": 1.78, "slope_cm-1_per_GPa": 6.1, "kinetic_energy_and_motion": "O 62%, Mg 20%, Al 19%"}, {"frequency_cm-1": 485, "symmetry": "Ag", "allowed_in": "Raman", "gruneisen_parameter": 1.08, "slope_cm-1_per_GPa": 3.8, "kinetic_energy_and_motion": "O 64%, Al 36%"}, {"frequency_cm-1": 552, "symmetry": "Au", "allowed_in": "infrared", "gruneisen_parameter": 1.16, "slope_cm-1_per_GPa": 4.6, "kinetic_energy_and_motion": "O 73%, Al 27%"}, {"frequency_cm-1": 571, "symmetry": "Bg", "allowed_in": "Raman", "gruneisen_parameter": 0.61, "slope_cm-1_per_GPa": 2.5, "kinetic_energy_and_motion": "Al 58%, O 42%"}, {"frequency_cm-1": 579, "symmetry": "Ag", "allowed_in": "Raman", "gruneisen_parameter": 1.24, "slope_cm-1_per_GPa": 5.1, "kinetic_energy_and_motion": "O 65%, Al 34%; stretches Al–O"}, {"frequency_cm-1": 586, "symmetry": "Bu", "allowed_in": "infrared", "gruneisen_parameter": 1.37, "slope_cm-1_per_GPa": 5.7, "kinetic_energy_and_motion": "O 71%, Al 25%"}, {"frequency_cm-1": 602, "symmetry": "Au", "allowed_in": "infrared", "gruneisen_parameter": 0.8, "slope_cm-1_per_GPa": 3.4, "kinetic_energy_and_motion": "Al 80%, O 19%"}, {"frequency_cm-1": 649, "symmetry": "Ag", "allowed_in": "Raman", "gruneisen_parameter": 1.08, "slope_cm-1_per_GPa": 5.0, "kinetic_energy_and_motion": "Al 59%, O 41%; stretches Al–O"}, {"frequency_cm-1": 661, "symmetry": "Bg", "allowed_in": "Raman", "gruneisen_parameter": 0.97, "slope_cm-1_per_GPa": 4.6, "kinetic_energy_and_motion": "O 61%, Al 39%; stretches Al–O"}, {"frequency_cm-1": 664, "symmetry": "Bu", "allowed_in": "infrared", "gruneisen_parameter": 1.21, "slope_cm-1_per_GPa": 5.7, "kinetic_energy_and_motion": "O 54%, Al 46%; stretches Al–O"}, {"frequency_cm-1": 677, "symmetry": "Ag", "allowed_in": "Raman", "gruneisen_parameter": 0.82, "slope_cm-1_per_GPa": 4.0, "kinetic_energy_and_motion": "O 63%, Al 37%; stretches Al–O"}, {"frequency_cm-1": 682, "symmetry": "Au", "allowed_in": "infrared", "gruneisen_parameter": 0.99, "slope_cm-1_per_GPa": 4.8, "kinetic_energy_and_motion": "Al 51%, O 49%; stretches Al–O"}, {"frequency_cm-1": 688, "symmetry": "Bu", "allowed_in": "infrared", "gruneisen_parameter": 1.0, "slope_cm-1_per_GPa": 4.9, "kinetic_energy_and_motion": "O 74%, Al 25%; stretches Al–O"}, {"frequency_cm-1": 705, "symmetry": "Bg", "allowed_in": "Raman", "gruneisen_parameter": 1.04, "slope_cm-1_per_GPa": 5.2, "kinetic_energy_and_motion": "O 54%, Al 46%; stretches Al–O"}, {"frequency_cm-1": 707, "symmetry": "Ag", "allowed_in": "Raman", "gruneisen_parameter": 1.14, "slope_cm-1_per_GPa": 5.8, "kinetic_energy_and_motion": "O 57%, Al 43%; stretches Al–O"}, {"frequency_cm-1": 723, "symmetry": "Au", "allowed_in": "infrared", "gruneisen_parameter": 0.81, "slope_cm-1_per_GPa": 4.2, "kinetic_energy_and_motion": "O 73%, Al 27%; stretches Al–O"}, {"frequency_cm-1": 731, "symmetry": "Bg", "allowed_in": "Raman", "gruneisen_parameter": 0.83, "slope_cm-1_per_GPa": 4.3, "kinetic_energy_and_motion": "O 72%, Al 27%; stretches Al–O"}, {"frequency_cm-1": 741, "symmetry": "Bg", "allowed_in": "Raman", "gruneisen_parameter": 1.02, "slope_cm-1_per_GPa": 5.4, "kinetic_energy_and_motion": "O 82%, Al 17%; stretches Al–O"}, {"frequency_cm-1": 744, "symmetry": "Au", "allowed_in": "infrared", "gruneisen_parameter": 1.23, "slope_cm-1_per_GPa": 6.5, "kinetic_energy_and_motion": "O 80%, Al 20%; stretches Al–O"}, {"frequency_cm-1": 747, "symmetry": "Bu", "allowed_in": "infrared", "gruneisen_parameter": 1.02, "slope_cm-1_per_GPa": 5.4, "kinetic_energy_and_motion": "O 69%, Al 31%; stretches Al–O"}, {"frequency_cm-1": 764, "symmetry": "Bg", "allowed_in": "Raman", "gruneisen_parameter": 0.98, "slope_cm-1_per_GPa": 5.3, "kinetic_energy_and_motion": "O 80%, Al 20%; stretches Al–O"}, {"frequency_cm-1": 767, "symmetry": "Au", "allowed_in": "infrared", "gruneisen_parameter": 1.04, "slope_cm-1_per_GPa": 5.7, "kinetic_energy_and_motion": "O 77%, Al 23%; stretches Al–O"}, {"frequency_cm-1": 775, "symmetry": "Ag", "allowed_in": "Raman", "gruneisen_parameter": 1.01, "slope_cm-1_per_GPa": 5.6, "kinetic_energy_and_motion": "O 69%, Al 31%; stretches Al–O"}, {"frequency_cm-1": 775, "symmetry": "Bu", "allowed_in": "infrared", "gruneisen_parameter": 1.03, "slope_cm-1_per_GPa": 5.7, "kinetic_energy_and_motion": "O 68%, Al 32%; stretches Al–O"}, {"frequency_cm-1": 810, "symmetry": "Au", "allowed_in": "infrared", "gruneisen_parameter": 0.82, "slope_cm-1_per_GPa": 4.7, "kinetic_energy_and_motion": "O 67%, Al 33%; stretches Al–O"}, {"frequency_cm-1": 812, "symmetry": "Ag", "allowed_in": "Raman", "gruneisen_parameter": 1.09, "slope_cm-1_per_GPa": 6.3, "kinetic_energy_and_motion": "O 72%, Al 27%; stretches Al–O"}, {"frequency_cm-1": 815, "symmetry": "Bg", "allowed_in": "Raman", "gruneisen_parameter": 0.92, "slope_cm-1_per_GPa": 5.3, "kinetic_energy_and_motion": "O 72%, Al 28%; stretches Al–O"}, {"frequency_cm-1": 825, "symmetry": "Bu", "allowed_in": "infrared", "gruneisen_parameter": 0.99, "slope_cm-1_per_GPa": 5.8, "kinetic_energy_and_motion": "O 82%, Al 17%; stretches Al–O"}, {"frequency_cm-1": 874, "symmetry": "Au", "allowed_in": "infrared", "gruneisen_parameter": 1.03, "slope_cm-1_per_GPa": 6.4, "kinetic_energy_and_motion": "O 74%, Al 26%; stretches Al–O"}, {"frequency_cm-1": 875, "symmetry": "Bg", "allowed_in": "Raman", "gruneisen_parameter": 1.04, "slope_cm-1_per_GPa": 6.5, "kinetic_energy_and_motion": "O 74%, Al 26%; stretches Al–O"}, {"frequency_cm-1": 917, "symmetry": "Bu", "allowed_in": "infrared", "gruneisen_parameter": 0.91, "slope_cm-1_per_GPa": 5.9, "kinetic_energy_and_motion": "O 72%, Al 28%; stretches Al–O"}, {"frequency_cm-1": 924, "symmetry": "Ag", "allowed_in": "Raman", "gruneisen_parameter": 0.89, "slope_cm-1_per_GPa": 5.9, "kinetic_energy_and_motion": "O 74%, Al 25%; stretches Al–O"}], "bulk_modulus_GPa": 140, "percent_change_of_axes_for_1_percent_of_volume": {"a": 0.39, "b": 0.3, "c": 0.3}}, "ground_state": {"method": "r²SCAN", "program": "dft", "energy_above_hull_meV_per_atom": 54, "magnetic_order": "none"}, "notes_on_the_results": {"notes": ["The line at 37 cm⁻¹ would turn imaginary within the range of volume, so its slope holds only close to the relaxed crystal.", "Its harmonic spectrum, by frozen waves, has a mode of 29i cm⁻¹ at q = (2/5, 0, −1/5), so the crystal may distort at 0 K, and all of this is for the undistorted structure."]}, "run_times": {"this_property": ["r²SCAN relaxation in a fixed cell, 7 runs (24 atoms, 147 k-points): from 16 s (3 steps) to 23 s (5 steps) on 16 vCPUs, summing to 2.3 min.", "r²SCAN DFPT Γ-point phonons with their ground state, 3 runs (24 atoms, 36 k-points): 26 to 27 s each on 16 vCPUs (AMD EPYC), summing to 79 s.", "Together these used 57 vCPU-minutes."]}}